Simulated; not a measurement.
{"formula": "TiNbCP", "space_group": "P6_3mc", "property": "relaxed structure and formation energy", "method": {"name": "r²SCAN", "program": "dft", "known_error": "On compounds other than oxides and halides in our tests, it missed measured formation enthalpies by 0.06 eV per atom and volumes by 1.6% on average. Its competing phases and elements may have used any of our builds. Put on one zero, their energies agreed within 0.13 meV per atom in nine of ten, but about one magnetic run in fifty ended in another state."}, "notes": ["A learned potential took the relaxation's first steps, and DFT finished it. No distortion of lower symmetry was looked for, except any that an order of spins or orbitals brings, so the crystal may be unstable against one.", "The hull is built from a list of measured and predicted phases of these elements, in the same method. Most of those were relaxed by a learned potential and then loosely by DFT, which in a few left the potential's cell as it was.", "In our tests the cohesive energies of 22 transition metals missed by 0.4 eV per atom on average, and a compound carries its elements' errors in proportion.", "The states at the Fermi level are averaged over about 0.1 eV.", "The formation energy is relative to ω-Ti (lower in r²SCAN than its usual form), bcc Nb, graphite and black P (measured enthalpies usually start from red P or else from white P, which lies higher).", "Our list of phases has no other structure of this formula, so none was compared."], "structure": {"cell": {"a": 3.242, "c": 11.496}, "sites": [["Ti", "2b", "1/3", "2/3", 0], ["Nb", "2b", "1/3", "2/3", 0.2976], ["C", "2a", 0, 0, 0.4043], ["P", "2b", "1/3", "2/3", 0.6476]], "relaxed_in": "r²SCAN", "before_relaxation": {"source": "a calculated one from the Open Quantum Materials Database", "space_group": "P6_3mc", "cell": {"a": 3.241, "c": 11.551}, "sites": [["Ti", "2b", "1/3", "2/3", 0], ["Nb", "2b", "1/3", "2/3", 0.2977], ["C", "2a", 0, 0, 0.4043], ["P", "2b", "1/3", "2/3", 0.6469]]}}, "values": {"formation_energy_eV_per_atom": -1.054, "energy_above_hull_meV_per_atom": 0, "cohesive_energy_eV_per_atom": 6.58, "band_gap_eV": 0.0, "states_at_fermi_level_per_eV_per_atom": 0.2, "unenhanced_sommerfeld_coefficient_mJ_per_K2_per_mol_of_atoms": 0.47, "density_g_per_cm3": 5.83, "volume_Å3_per_atom": 13.08, "magnetic_order": "none", "dimensions_of_bonding": 3, "is_polar": true, "nearest_neighbours_Å": {"Ti–C": 2.17, "Nb–C": 2.24, "Ti–P": 2.53}, "neighbours": {"Ti": "3 C at 2.17 Å, 3 P at 2.53 Å, 4 Nb (3 at 2.99 and 1 at 3.42 Å) and 6 Ti at 3.24 Å [TiC₃P₃ octahedron, angles 80 to 97°]", "Nb": "3 C at 2.24 Å, 3 P at 2.54 Å, 4 Ti (3 at 2.99 and 1 at 3.42 Å) and 6 Nb at 3.24 Å [NbC₃P₃ octahedron, angles 79 to 94°]", "C": "3 Ti at 2.17 Å and 3 Nb at 2.24 Å", "P": "3 Ti at 2.53 Å and 3 Nb at 2.54 Å"}, "lowest_mixture_of_other_formulas": [{"formula": "Ti5NbC6", "space_group": "C2/m", "share_of_atoms": 0.5, "formation_energy_eV_per_atom": -0.95, "structure_is_from": "Alexandria"}, {"formula": "NbP", "space_group": "I4_1md", "share_of_atoms": 0.417, "formation_energy_eV_per_atom": -1.107, "structure_is_from": "the Materials Project"}, {"formula": "TiP", "space_group": "P6_3/mmc", "share_of_atoms": 0.083, "formation_energy_eV_per_atom": -1.314, "structure_is_from": "the Materials Project"}], "energy_above_that_mixture_meV_per_atom": -8}, "notes_on_the_results": {"notes": ["Through its 3 C and 3 P, Ti shares a face with 1 Nb, edges with 6 Ti and 3 Nb, and corners with 9 Nb. Through its 3 C and 3 P, Nb shares a face with 1 Ti, edges with 3 Ti and 6 Nb, and corners with 9 Ti.", "No lower state came from starting with parallel spins.", "Its electrons could fill whole bands, but these overlap the next by at least 0.92 eV."]}, "run_times": {"relaxation_and_ground_state": ["The learned potential PET-MAD, first guess at the structure, which DFT may not use (8 atoms): 11 s on 4 vCPUs (Intel Xeon).", "r²SCAN single point, 5 runs (8 atoms): from 10 s (363 k-points, spin-polarised, light settings) to 18 s (1,125 k-points) on 4 vCPUs (AMD EPYC), summing to 65 s.", "r²SCAN relaxation (8 atoms, 576 k-points, 5 steps): 18 s on 4 vCPUs (AMD EPYC).", "r²SCAN single point with band energies (8 atoms, 576 k-points, bands at 184 k-points): 23 s on 4 vCPUs (AMD EPYC).", "Together these used 7.8 vCPU-minutes."]}}